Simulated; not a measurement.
{"formula": "CuPtF6", "space_group": "Cc", "property": "Bader charges", "method": {"name": "r²SCAN+U (U = 3 eV on Cu), with Bader's analysis of the density", "program": "our DFT code", "known_error": "In our tests on over 100 crystals, our DFT code's and VASP's mean charges of an element differed by 0.01 e in the median, and by about 0.3 e at most, in perchlorates, where our DFT code's match a calculation with all the electrons."}, "notes": ["A Bader charge is not an oxidation state: in a salt it's usually smaller, and in an alloy it also counts how the atoms share the space.", "Our own script averages the atoms' charges, and gives any maximum of the density on a bond between two like atoms of a non-metal or metalloid to those atoms.", "The values leave out spin–orbit coupling.", "The remaining notes are on the crystal's structure and ground state.", "In our tests on five chlorides and bromides, the gap in r²SCAN with a U was up to 1.5 eV too narrow. We have tested no fluoride, whose gap may be several eV too narrow.", "With spin–orbit coupling a gap in r²SCAN+U is usually too narrow, so it needn't be nearer the real one than the gap without.", "r²SCAN+U can choose the wrong magnetic order, or give one to a crystal that really has none.", "Where Cu is beyond divalent, the gap and the moments can be false: r²SCAN with a U gave both to LaCuO₃, whose films are paramagnetic metals (Wang et al., arXiv:2504.07369, 2025).", "With a U, an order of the d orbitals can distort a crystal far more than it really does."], "values": {"mean_charges_e": {"Cu": 1.51, "Pt": 2.06, "F": -0.6}, "mean_basin_volumes_Å3": {"Cu": 8.7, "Pt": 12.0, "F": 12.5}}, "structure": {"cell": {"a": 4.866, "b": 8.462, "c": 9.293, "beta": 90.56}, "sites": [["Cu", "4a", 0, 0.1689, 0], ["Pt", "4a", 0.0117, 0.4839, 0.2502], ["F", "4a", 0.1694, 0.3192, 0.126], ["F", "4a", 0.1749, 0.3539, 0.6291], ["F", "4a", 0.1897, 0.0118, 0.6285], ["F", "4a", 0.3437, 0.4842, 0.3739], ["F", "4a", 0.3451, 0.1738, 0.8738], ["F", "4a", 0.3576, 0.1467, 0.37]], "relaxed_in": "r²SCAN+U (U = 3 eV on Cu)", "starting_structure": "a calculated one from the Alexandria database"}, "ground_state": {"method": "r²SCAN+U", "program": "our DFT code", "energy_above_hull_meV_per_atom": 0, "magnetic_order": "ferromagnetic"}, "notes_on_the_results": {"notes": ["The remaining notes are on the crystal's structure and ground state.", "The crystal's relaxation began in space group P-31c with 16 atoms in the primitive cell, and didn't keep that symmetry."]}, "run_times": {"this_property": ["Our DFT code, r²SCAN+U single point with Bader charges (16 atoms, 256 k-points, spin-polarised): 61 s on 16 vCPUs (AMD EPYC)."]}}